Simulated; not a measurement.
{"formula": "MnP4", "space_group": "Cc", "property": "band gap under pressure", "method": {"name": "r²SCAN, from cells of slightly less and more volume with the shape and atoms relaxed, at 0 K", "program": "dft", "known_error": "In our tests of r²SCAN on nine mostly stiff crystals without moments, the gap's dE/d ln V was on average 1.0 eV from the measured one and its dE/dP 7 meV per GPa, though a soft crystal's error per GPa can be many times that."}, "values": {"gap_slope_with_pressure_meV_per_GPa": 13.2, "gap_slope_with_log_volume_eV": -1.88, "least_direct_gap_slope_with_log_volume_eV": -1.88, "hydrostatic_bulk_modulus_GPa": 143}, "structure": {"cell": {"a": 5.096, "b": 10.503, "c": 10.859, "beta": 93.82}, "sites": [["Mn", "4a", 0, 0.1, 0], ["Mn", "4a", 0.2184, 0.2278, 0.2217], ["P", "4a", 0.0186, 0.1156, 0.7875], ["P", "4a", 0.0303, 0.4183, 0.7624], ["P", "4a", 0.1873, 0.4498, 0.9573], ["P", "4a", 0.1951, 0.2467, 0.4405], ["P", "4a", 0.2885, 0.0555, 0.5215], ["P", "4a", 0.3033, 0.2533, 0.021], ["P", "4a", 0.4135, 0.1199, 0.7113], ["P", "4a", 0.425, 0.4276, 0.6966]], "relaxed_in": "r²SCAN", "starting_structure": "a calculated one from the Materials Project"}, "ground_state": {"method": "r²SCAN", "program": "dft", "energy_above_hull_meV_per_atom": 0, "band_gap_eV": 0.76, "magnetic_order": "none"}, "notes_on_the_results": {"notes": ["With 2% less and more volume (steps of 0.02 in ln V), and the shape and atoms relaxed, the pressure changes by +2.99 and −2.73 GPa, which is a bulk modulus of 143 GPa. Each 1% of volume changes a by 0.30%, b by 0.32% and c by 0.38%, and the angles too.", "The r²SCAN gap changes by +39 meV when squeezed and by −37 meV when stretched, so dE/d ln V is −1.88 eV and dE/dP is 13.2 meV per GPa.", "The gap stays direct, so the least direct gap has nearly the same slope.", "The remaining notes are on the crystal's structure and ground state.", "At its size, the gap in r²SCAN is typically 20 to 40% too narrow, by our tests, and can be under half the real one."]}, "run_times": {"this_property": ["r²SCAN relaxation in a fixed cell, 7 runs (20 atoms, 144 k-points): from 29 s (3 steps) to 51 s (5 steps) on 16 vCPUs (AMD EPYC), summing to 4.5 min.", "r²SCAN single point with band energies, 3 runs (20 atoms, 80 k-points, bands at 60 k-points): 15 to 25 s each on 16 vCPUs (AMD EPYC), summing to 56 s.", "Together these used 86 vCPU-minutes."]}}